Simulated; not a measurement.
{"formula": "Li2La3In4", "space_group": "C2/m", "property": "electric field gradients and quadrupole couplings", "method": {"name": "r²SCAN", "program": "dft", "known_error": "In our tests on 74 crystals, none a known magnet or with a U, 83 quadrupole couplings lay typically 10% from the measured ones, but small ones can be far off, and in four salts with nearly degenerate d orbitals Fe's Mössbauer splittings were mostly 1.6 to 3 times too large."}, "notes": ["The gradients are for atoms at rest. Vzz is the tensor's principal value of largest size. A coupling is the size of eQVzz/h, for the isotope's tabulated quadrupole moment Q (Stone, IAEA, INDC(NDS)-0833, 2021). A site's number counts its element's sites in the structure's order.", "Spin–orbit coupling is left out, which can move the gradients at and beside In. In our tests it moved some heavy elements' by next to nothing, and Bi's in Bi₂Se₃ by over half.", "The gradients are those of the magnetic state, whose order, uneven filling of the orbitals or slight distortion can give a site a gradient or an asymmetry that the structure's symmetry forbids. Where it makes a site's atoms differ, the largest is given. An NQR line leaves out the hyperfine field of that order, which would split it."], "caution": "Some of these results are doubtful; see the notes after them.", "structure": {"cell": {"a": 11.462, "b": 5.042, "c": 9.58, "beta": 117.05}, "sites": [["Li", "4i", 0.4048, 0, 0.7341], ["La", "2a", 0, 0, 0], ["La", "4i", 0.3283, 0, 0.3435], ["In", "4i", 0.036, 0, 0.368], ["In", "4i", 0.261, 0, 0.9186]], "relaxed_in": "r²SCAN", "starting_structure": "a calculated one from the Alexandria database"}, "values": {"sites": {"Li": {"Vzz_1e21_V_per_m2": 0.23, "asymmetry": 0.0, "isotope": "7Li", "quadrupole_coupling_size_MHz": 0.218, "highest_NQR_line_MHz": 0.109}, "La1": {"Vzz_1e21_V_per_m2": -5.78, "asymmetry": 0.38, "isotope": "139La", "quadrupole_coupling_size_MHz": 28.8, "highest_NQR_line_MHz": 6.08}, "La2": {"Vzz_1e21_V_per_m2": 2.32, "asymmetry": 0.23, "isotope": "139La", "quadrupole_coupling_size_MHz": 11.5, "highest_NQR_line_MHz": 2.46}, "In1": {"Vzz_1e21_V_per_m2": -10.7, "asymmetry": 0.91, "Vzz_axis": "along b", "isotope": "115In", "quadrupole_coupling_size_MHz": 200, "highest_NQR_line_MHz": 31.0}, "In2": {"Vzz_1e21_V_per_m2": -6.59, "asymmetry": 0.88, "Vzz_axis": "towards a neighbouring Li", "isotope": "115In", "quadrupole_coupling_size_MHz": 123, "highest_NQR_line_MHz": 19.1}}}, "ground_state": {"method": "r²SCAN", "program": "dft", "energy_above_hull_meV_per_atom": 3, "magnetic_order": "antiferromagnetic", "kind_of_order_is_decided_in_this_method": false}, "notes_on_the_results": {"notes": ["By Löwdin's projections, In1's p orbital along the axis of Vzz holds 0.99 electrons, and the two across it 0.76 each on average; In2's p orbital along the axis of Vzz holds 0.87 electrons, and the two across it 0.72 each on average. These counts move charge from anions to cations, so they compare only between sites with like neighbours, and to about 0.03 electron. In our tests such counts followed large changes of a gradient, but not always those of about 10%.", "At Li, La1 and La2, a coarser mesh of k-points may change the gradient by up to a quarter, or by 0.04 × 10²¹ V/m² where it is small.", "Where the asymmetry is near 1, Vzz's sign and axis say little.", "The remaining notes are on the crystal's structure and ground state.", "The magnetic order is undecided, since the lowest states are too close to rank with confidence. DFT often gives a metal weak moments that the real one lacks, so this one's may not be real."]}, "run_times": {"this_property": ["r²SCAN single point with electric field gradients, 2 runs (18 atoms, spin-polarised): 64 s (200 k-points) and 4.3 min (432 k-points) on 16 vCPUs (Intel Xeon).", "r²SCAN single point (18 atoms, 200 k-points, spin-polarised): 79 s on 16 vCPUs (Intel Xeon).", "Together these used 1.8 vCPU-hours."]}}